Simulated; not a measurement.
{"formula": "MgNiVO(PO4)2", "space_group": "Pnma", "property": "orbital make-up of the electronic states", "method": {"name": "r²SCAN+U (U = 2.4 eV on Ni and 1 eV on V), with Löwdin's projections of the states", "program": "our DFT code", "known_error": "In our tests on eleven compounds of Cr to Ni, VASP's U, which acts on other orbitals than our DFT code's, gave the d states 1 to 9 points more of the valence edge, in one made the lowest empty state another band's, and moved the d states' centre up by up to 0.4 eV and the anion's p down by up to 0.6 in the five where those were compared, while another choice of orbitals often changes a share by 10 to 60% of itself."}, "notes": ["Our DFT code projects the states on free atoms' orbitals, made orthogonal by Löwdin's method, and our own script averages over energy, so counts and shares are approximate.", "A shell's centre is the mean energy of the middle 80% of its filled states, over all its element's atoms, and its marks are the means around their 10% and 90% points. Its count includes its share of the bonds, so a formally empty shell has one too.", "What a shell has below the lowest energy that is counted, as in the 2s bands of N, O and F, is left out, so its count can be short.", "Energies are from the valence-band top, and states are counted down to −12 eV. A shell may have gaps between its marks, so its centre is a mean and needn't be a level. Weight in a distant band can pull a mark far out, and the centre too.", "The U lowers the filled states of the shell that it acts on and raises the empty ones, so these figures depend on its size.", "The shares of the highest filled and the lowest empty state are means over any states that are degenerate with them. Those within 0.3 eV can differ, since a flatter band nearby can outweigh that state.", "The rest of the states lies in shells that aren't named, such as most elements' outer s, or in no orbital, as between the atoms. Most metals' empty p shells aren't projected on, so their neighbours' counts and shares take in part of that weight.", "The remaining notes are on the crystal's structure and ground state.", "In our tests on oxides, the gap in r²SCAN with a U missed measured ones by 0.5 eV on average, and was about as often too wide as too narrow.", "r²SCAN+U can choose the wrong magnetic order, or give one to a crystal that really has none."], "caution": "The crystal's structure or ground state is in some doubt; see the notes after the results.", "values": {"filled_shells": {"Ni 3d": {"electrons_per_atom": 8.2, "centre_eV": -3.13, "lower_mark_eV": -5.9, "upper_mark_eV": -1.5}, "V 3d": {"electrons_per_atom": 2.9, "centre_eV": -3.42, "lower_mark_eV": -7.0, "upper_mark_eV": -0.1}, "P 3p": {"electrons_per_atom": 1.0, "centre_eV": -6.33, "lower_mark_eV": -7.5, "upper_mark_eV": -3.5}, "O 2p": {"electrons_per_atom": 5.1, "centre_eV": -4.08, "lower_mark_eV": -7.4, "upper_mark_eV": -1.6}}, "shares_within_0.3_eV_of_the_valence_band_top_percent": {"V 3d": 67, "O 2p": 29, "P 3p": 1, "the rest": 2}, "shares_within_0.3_eV_of_the_conduction_band_bottom_percent": {"V 3d": 72, "O 2p": 23, "Ni 3d": 1, "P 3p": 1, "the rest": 4}, "shares_of_the_highest_filled_state_percent": {"V 3d": 65, "O 2p": 31, "P 3p": 1, "Ni 3d": 1, "the rest": 2}, "shares_of_the_lowest_empty_state_percent": {"V 3d": 74, "O 2p": 19, "P 3p": 1, "Ni 3d": 1, "the rest": 5}}, "structure": {"cell": {"a": 13.918, "b": 6.219, "c": 7.32}, "sites": [["Mg", "4c", 0.2226, 0.25, 0.0741], ["Ni", "4a", 0, 0, 0], ["V", "4c", 0.1184, 0.25, 0.6495], ["P", "4c", 0.3076, 0.25, 0.6227], ["P", "4c", 0.4304, 0.25, 0.1446], ["O", "4c", 0.0102, 0.25, 0.4942], ["O", "4c", 0.0608, 0.25, 0.8533], ["O", "4c", 0.2301, 0.25, 0.4711], ["O", "4c", 0.2452, 0.25, 0.7997], ["O", "4c", 0.4736, 0.25, 0.3358], ["O", "8d", 0.1355, 0.5378, 0.1141], ["O", "8d", 0.1402, 0.5613, 0.6217]], "relaxed_in": "r²SCAN+U (U = 2.4 eV on Ni and 1 eV on V)", "starting_structure": "a calculated one from the Materials Project"}, "ground_state": {"method": "r²SCAN+U", "program": "our DFT code", "energy_above_hull_meV_per_atom": 31, "magnetic_order": "antiferromagnetic"}, "notes_on_the_results": {"notes": ["The remaining notes are on the crystal's structure and ground state.", "The electrons with a U may settle in several states, and this is the lowest that a search found in this cell."]}, "run_times": {"this_property": ["Our DFT code, r²SCAN+U single point with density of states (112 atoms, 36 k-points, 144-point k-mesh for the density of states, spin-polarised): 29 min on 16 vCPUs (AMD EPYC)."]}}